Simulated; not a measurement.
{"formula": "La2ScInO6", "space_group": "P2_1/c", "property": "Seebeck coefficient against doping and temperature", "of": {"carriers": "electrons"}, "method": {"name": "Boltzmann equation at a constant relaxation time, on r²SCAN's bands with spin–orbit coupling", "program": "The DFT code and BoltzTraP2 26.3.1", "known_error": "In our only tests with gaps over 1 eV in r²SCAN, on three oxides and TiCoSb, whose gaps reach 2.2 eV, it fell short of all 14 measured coefficients, typically by a third. Our checks add no k-points between the lines that a note describes, so a value can occasionally be off by several times what they show, above all where many bands cross near an edge, as in a supercell."}, "notes": ["Each mass is that of one parabolic band with as many electrons and the same conductivity or Seebeck coefficient.", "The values without an axis are for grains of all orientations side by side. In so low a symmetry the axes are the conductivity's principal ones, which are found anew at each doping and temperature.", "While one sign of carrier conducts, the coefficient depends on how the relaxation time changes with energy, and not on its length. The second set of values has scattering in proportion to the density of states, which in doped crystals missed measurements by more, nearly always falling short, and sometimes had the wrong sign.", "Doping only moves the Fermi level in the static crystal's bands, which is crude at 10²¹ per cm³. Phonon drag and polarons are left out, and whether the crystal can be so doped or so heated isn't calculated.", "The remaining notes are on the crystal's structure and ground state.", "The gap in r²SCAN is typically 20 to 30% too narrow, by our tests."], "caution": "Some of these results are doubtful; see the notes after them.", "values": {"net_doping_per_cm3": [1e+18, 1e+19, 1e+20, 1e+21], "seebeck_coefficient_microvolt_per_K": {"300 K": [-620, -424, -242, -114], "600 K": [-758, -560, -364, -181], "900 K": [-814, -615, -417, -223]}, "seebeck_coefficient_with_scattering_by_density_of_states_microvolt_per_K": {"300 K": [-516, -319, -133, 3], "600 K": [-652, -454, -258, -77], "900 K": [-725, -527, -329, -137]}, "seebeck_coefficient_by_axis_microvolt_per_K": {"best conducting": {"300 K": [-630, -434, -252, -117], "600 K": [-758, -560, -363, -177], "900 K": [-806, -608, -410, -214]}, "second": {"300 K": [-606, -409, -226, -96], "600 K": [-747, -549, -353, -174], "900 K": [-813, -614, -417, -226]}, "third": {"300 K": [-624, -428, -249, -136], "600 K": [-778, -580, -384, -203], "900 K": [-832, -633, -435, -241]}}, "conductivity_over_relaxation_time_1e18_per_ohm_m_s": {"300 K": [0.012, 0.12, 1.1, 7.0], "600 K": [0.0054, 0.053, 0.52, 4.3], "900 K": [0.0032, 0.032, 0.31, 2.8]}, "conductivity_over_relaxation_time_by_axis_1e18_per_ohm_m_s": {"best conducting": {"300 K": [0.017, 0.17, 1.6, 11], "600 K": [0.008, 0.08, 0.78, 6.5], "900 K": [0.0047, 0.047, 0.46, 4.1]}, "second": {"300 K": [0.013, 0.12, 1.1, 6.3], "600 K": [0.005, 0.05, 0.48, 3.8], "900 K": [0.0029, 0.029, 0.28, 2.5]}, "third": {"300 K": [0.006, 0.059, 0.54, 3.7], "600 K": [0.003, 0.03, 0.3, 2.5], "900 K": [0.002, 0.02, 0.19, 1.8]}}, "fermi_level_above_the_conduction_band_bottom_eV": {"300 K": [-0.12, -0.06, 0.01, 0.09], "600 K": [-0.33, -0.21, -0.09, 0.04], "900 K": [-0.58, -0.4, -0.22, -0.03]}, "conductivity_mass_in_electron_masses": {"300 K": [2.4, 2.4, 2.6, 4.0], "600 K": [5.3, 5.3, 5.4, 6.6], "900 K": [8.9, 8.9, 9.0, 10]}, "seebeck_mass_in_electron_masses": {"300 K": [2.7, 2.7, 3.0, 4.2], "600 K": [3.9, 3.9, 3.9, 4.1], "900 K": [4.0, 4.0, 4.0, 3.9]}, "highest_power_factor_over_relaxation_time_1e10_W_per_m_K2_s": {"300 K": 9.3, "600 K": 14, "900 K": 14}, "doping_at_that_power_factor_per_cm3": {"300 K": 7e+20, "600 K": 1e+21, "900 K": 1e+21}, "seebeck_coefficient_at_that_power_factor_microvolt_per_K": {"300 K": -128, "600 K": -181, "900 K": -223}, "gap_of_these_bands_eV": 4.81}, "structure": {"cell": {"a": 5.706, "b": 5.872, "c": 9.969, "beta": 124.92}, "sites": [["La", "4e", 0.2638, 0.0488, 0.7507], ["Sc", "2a", 0, 0, 0], ["In", "2d", 0.5, 0, 0.5], ["O", "4e", 0.1403, 0.0385, 0.2457], ["O", "4e", 0.2536, 0.7056, 0.0574], ["O", "4e", 0.3504, 0.1971, 0.0545]], "relaxed_in": "r²SCAN", "starting_structure": "a calculated one from the Alexandria database"}, "ground_state": {"method": "r²SCAN", "program": "dft", "energy_above_hull_meV_per_atom": 0, "magnetic_order": "none"}, "notes_on_the_results": {"notes": ["The bands have a gap of 4.81 eV, against a gap of 4.81 eV without spin–orbit coupling. r²SCAN puts empty f bands too low and filled ones too high, so these results would be unreliable if the narrow f bands of La lay near a band edge, which this calculation doesn't tell.", "Within 0.3 eV of their bottom, the conduction bands have minima at the zone-boundary point k = (0.5, 0, −1) (one valley), at Γ (one valley, 0.05 eV higher), at Γ (one valley, 0.10 eV higher), at the zone-boundary point k = (0.5, 0, −1) (one valley, 0.10 eV higher) and further off at other points. Here k is in the reciprocal axes of the conventional cell. Valleys with a barrier of under 15 meV between them count as one. Where two bands cross, the interpolation can make the crossing look like a valley.", "The sums count the calculated bands' states within 1.2 eV of the band edges, with BoltzTraP2's limit on the Fermi function's argument (fd._FD_XMAX) set to 60. For the second set, our script finds the mean squared velocity at each energy in bins of 0.005 meV, on up to eight randomly shifted k-meshes. Some of the higher conduction bands in that range were left out, which can make the values at 900 K slightly off.", "BoltzTraP2 interpolated the bands from 459 k-points that symmetry leaves distinct, and misses further points near the edges by about 1 meV. The crystal's lattice planes lie up to 8.2 Å apart, so each k-point near a band edge was put on a line of 12 across the zone, at right angles to those planes. As a check, the sums were repeated with lines of half as many, and with a Fourier series that is smoother from one line to the next, each time with other random shifts. That changes the given tables of Seebeck coefficients and conductivities by 1% or less, with a coefficient's size taken as at least 86 μV/K and at most 500.", "The highest power factor is sought among the dopings of 10¹⁷ to 10²¹ per cm³ that give the coefficient the carriers' own sign, and leave the Fermi level within 0.5 eV of the gap. At 600 and 900 K it is still rising at one of those limits."]}, "run_times": {"this_property": ["r²SCAN+SOC single point with band energies, 2 runs (20 atoms, 36 k-points): 36 s (bands at 95 k-points) and 68 s (bands at 48 k-points) on 16 vCPUs.", "r²SCAN+SOC single point with band energies, 2 runs (20 atoms, 36 k-points, bands at 173 k-points): 79 s to 2.0 min each on 16 vCPUs (Intel Xeon).", "BoltzTraP2, band interpolation and Boltzmann transport, 3 runs (20 atoms, 35 bands): from 38 s (459 irreducible k-points) to 41 s (234 irreducible k-points) on 4 vCPUs (AMD EPYC), summing to 1.9 min.", "BoltzTraP2, band interpolation and search for valleys (20 atoms, 35 bands, 119 irreducible k-points): 2 s on 4 vCPUs (Intel Xeon).", "Together these used 89 vCPU-minutes."]}}